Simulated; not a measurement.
{"formula": "Ba2Ni(PO4)2", "space_group": "P2_1/c", "property": "band gap and magnetic moments under pressure", "method": {"name": "r²SCAN+U (U = 2.4 eV on Ni), from cells of slightly less and more volume with the shape and atoms relaxed, at 0 K", "program": "dft", "known_error": "In our tests of r²SCAN on nine mostly stiff crystals without moments, the gap's dE/d ln V was on average 1.0 eV from the measured one and its dE/dP 7 meV per GPa, though a soft crystal's error per GPa can be many times that, and those tests say nothing of a magnet's slopes."}, "notes": ["The remaining notes are on the crystal's structure and ground state.", "In our tests on oxides of divalent Mn or Ni, the gap in r²SCAN with a U was mostly too narrow, by up to 1.8 eV.", "r²SCAN+U can choose the wrong magnetic order, or give one to a crystal that really has none."], "caution": "Some of these results are doubtful; see the notes after them.", "values": {"gap_slope_with_pressure_meV_per_GPa": 45.3, "gap_slope_with_log_volume_eV": -3.59, "least_direct_gap_slope_with_log_volume_eV": -3.59, "log_moment_slope_with_log_volume": -0.01, "hydrostatic_bulk_modulus_GPa": 79.2}, "structure": {"cell": {"a": 5.325, "b": 8.826, "c": 16.908, "beta": 107.63}, "sites": [["Ba", "4e", 0.029, 0.1536, 0.2699], ["Ba", "4e", 0.1786, 0.7044, 0.981], ["Ni", "4e", 0.4081, 0.0105, 0.1335], ["P", "4e", 0.1902, 0.0851, 0.9214], ["P", "4e", 0.4185, 0.113, 0.6665], ["O", "4e", 0.0946, 0.6349, 0.6265], ["O", "4e", 0.2269, 0.0848, 0.0141], ["O", "4e", 0.2433, 0.0291, 0.5892], ["O", "4e", 0.2407, 0.5711, 0.3873], ["O", "4e", 0.2921, 0.6141, 0.8335], ["O", "4e", 0.3095, 0.2233, 0.1666], ["O", "4e", 0.3874, 0.1939, 0.8999], ["O", "4e", 0.3918, 0.0315, 0.7447]], "relaxed_in": "r²SCAN+U (U = 2.4 eV on Ni)", "starting_structure": "a measured one from the Crystallography Open Database"}, "ground_state": {"method": "r²SCAN+U", "program": "dft", "energy_above_hull_meV_per_atom": 19, "band_gap_eV": 4.29, "magnetic_order": "antiferromagnetic"}, "notes_on_the_results": {"notes": ["With 2% less and more volume (steps of 0.02 in ln V), and the shape and atoms relaxed, in the same magnetic order, the pressure changes by +1.66 and −1.51 GPa, which is a bulk modulus of 79.2 GPa. Each 1% of volume changes a by 0.45%, b by 0.32% and c by 0.28%, and the angles too.", "The r²SCAN+U gap changes by +70 meV when squeezed and by −74 meV when stretched, so dE/d ln V is −3.59 eV and dE/dP is 45.3 meV per GPa.", "The gap stays direct, so the least direct gap has nearly the same slope.", "The integral of the spin density's size, which is 0.16 μB per atom, changes by +0.03% when squeezed and by −0.03% when stretched, so d ln m/d ln V is −0.01.", "Its elastic constants didn't settle whether the structure is mechanically stable, and these results are for it with its symmetry kept."]}, "run_times": {"this_property": ["r²SCAN+U relaxation in a fixed cell, 7 runs (104 atoms, 36 k-points, spin-polarised): from 2.9 min (3 steps) to 7.2 min (6 steps) on 16 vCPUs (AMD EPYC), summing to 37 min.", "r²SCAN+U single point with band energies, 3 runs (104 atoms, 36 k-points, bands at 25 k-points, spin-polarised): 3.4 to 4.6 min each on 16 vCPUs (AMD EPYC), summing to 12 min.", "Together these used 13 vCPU-hours."]}}